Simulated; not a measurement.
{"formula": "Rb4CdBr6", "space_group": "R-3c", "property": "refractive index and optical absorption", "method": {"name": "r²SCAN+rVV10 by independent particles, moved to HSE06's gap, without excitons, local fields, phonons or spin–orbit coupling", "program": "dft", "known_error": "In our tests on 54 crystals with direct gaps over 1.2 eV, it missed the refractive index measured below the gap by 3% on average, while Abbe numbers were about a quarter too high, and absorption near the edge was often only half the measured."}, "notes": ["The onsets rest on HSE06's gap, which is too narrow in such halides, and leave out excitons, which lower a real edge and so take back part of that error. In our tests on five, that gap lay from 1.5 eV under the measured edge of absorption to 0.3 above it.", "The remaining notes are on the crystal's structure and ground state.", "The gap of a halide in r²SCAN+rVV10 is typically 25 to 35% too narrow, by our tests."], "caution": "Some of these results are doubtful; see the notes after them.", "values": {"refractive_index_at_long_wavelengths": 1.72, "electronic_permittivity": 2.96, "refractive_index_at_589_nm": 1.75, "refractive_index_at_589_nm_by_polarisation": {"across c": 1.75, "along c": 1.76}, "birefringence_at_long_wavelengths": 0.004, "birefringence_at_589_nm": 0.003, "abbe_number": 31, "onset_of_direct_absorption_at_1_per_μm_eV": 4.69, "onset_above_band_gap_eV": 0.19, "onset_of_direct_absorption_at_10_per_μm_eV": 5.13, "direct_absorption_at_589_nm_per_μm": 0, "efficiency_of_an_ideal_solar_cell_0.5_μm_thick_by_direct_absorption_percent": 0.0}, "structure": {"cell": {"a": 12.919, "c": 16.189}, "sites": [["Rb", "6a", 0, 0, 0.25], ["Rb", "18e", 0.3773, 0, 0.25], ["Cd", "6b", 0, 0, 0], ["Br", "36f", 0.0304, 0.1908, 0.4]], "relaxed_in": "r²SCAN+rVV10", "starting_structure": "a measured one from the Crystallography Open Database"}, "ground_state": {"method": "r²SCAN+rVV10", "program": "dft", "energy_above_hull_meV_per_atom": 0, "magnetic_order": "none"}, "notes_on_the_results": {"notes": ["Every transition is moved up by 0.67 eV, which makes the least direct gap 4.57 eV, as in HSE06. The band gap in HSE06 is 4.50 eV, and without phonons nothing is absorbed between the two.", "The transition across r²SCAN+rVV10's least direct gap, at Γ, is forbidden or nearly so: its Kane energy 2|p|²/m is under 0.01 eV. The first transition at that point whose mean Kane energy is 1 eV or more lies 0.11 eV higher.", "Some polarisation reaches 1 per μm at 4.67 eV, and at 4.77 eV all of them do, a spread of 0.09 eV. By axis, it is first reached at 4.67 eV across c and 4.77 eV along c.", "Up to 12 eV, the mean ε₂, smoothed, has peaks of 1.6 at 5.4 eV, 4.0 at 7.0 eV and 3.8 at 7.8 eV.", "Spin–orbit coupling, which is left out, narrows the band gap by 0.08 eV, and may move the onsets by as much."]}, "run_times": {"this_property": ["HSE06 single point (22 atoms, 2×2×2 k-mesh): 16 s on 16 vCPUs (AMD EPYC).", "r²SCAN+rVV10 single point with independent-particle optics, 2 runs (22 atoms, 3×3×3 k-mesh): 47 s (1 k-point for the optics, 62 empty bands) and 10 min (132 empty bands) on 4 vCPUs (AMD EPYC).", "Together these used 48 vCPU-minutes."]}}